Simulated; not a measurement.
{"formula": "Ca2RuRhGe2", "space_group": "P-4m2", "property": "relaxed structure and formation energy", "method": {"name": "r²SCAN", "program": "dft", "known_error": "On alloys and other crystals with few anions or none in our tests, it missed measured formation enthalpies by 0.05 eV per atom and volumes by 1.5% on average. Its competing phases and elements may have used any of our builds. Put on one zero, their energies agreed within 0.13 meV per atom in nine of ten, but about one magnetic run in fifty ended in another state."}, "notes": ["A learned potential took the relaxation's first steps, and DFT finished it. No distortion of lower symmetry was looked for, except any that an order of spins or orbitals brings, so the crystal may be unstable against one.", "The hull is built from a list of measured and predicted phases of these elements, in the same method. Most of those were relaxed by a learned potential and then loosely by DFT, which in a few left the potential's cell as it was.", "In our tests the cohesive energies of 22 transition metals missed by 0.4 eV per atom on average, and a compound carries its elements' errors in proportion.", "The states at the Fermi level are averaged over about 0.1 eV.", "The formation energy is relative to fcc Ca, hcp Ru, fcc Rh and diamond Ge.", "Our list of phases has no other structure of this formula, so none was compared."], "structure": {"cell": {"a": 4.261, "c": 6.729}, "sites": [["Ca", "2g", 0, 0.5, 0.3189], ["Ru", "1a", 0, 0, 0], ["Rh", "1b", 0.5, 0.5, 0], ["Ge", "2g", 0, 0.5, 0.8077]], "relaxed_in": "r²SCAN", "before_relaxation": {"source": "a calculated one from the Open Quantum Materials Database", "space_group": "P-4m2", "cell": {"a": 4.29, "c": 6.783}, "sites": [["Ca", "2g", 0, 0.5, 0.3229], ["Ru", "1a", 0, 0, 0], ["Rh", "1b", 0.5, 0.5, 0], ["Ge", "2g", 0, 0.5, 0.8071]]}}, "values": {"formation_energy_eV_per_atom": -0.729, "energy_above_hull_meV_per_atom": 0, "cohesive_energy_eV_per_atom": 4.67, "band_gap_eV": 0.0, "states_at_fermi_level_per_eV_per_atom": 0.5, "unenhanced_sommerfeld_coefficient_mJ_per_K2_per_mol_of_atoms": 1.17, "density_g_per_cm3": 5.84, "volume_Å3_per_atom": 20.36, "magnetic_order": "none", "dimensions_of_bonding": 3, "is_polar": false, "nearest_neighbours_Å": {"Rh–Ge": 2.49, "Ru–Ge": 2.49, "Ca–Ru": 3.02}, "neighbours": {"Ca": "2 Ru at 3.02 Å, 2 Rh at 3.02 Å, 6 Ge (4 at 3.13, 1 at 3.29 and 1 at 3.44 Å) and 4 Ca at 3.87 Å", "Ru": "4 Ge at 2.49 Å, 4 Rh at 3.01 Å and 4 Ca at 3.02 Å", "Rh": "4 Ge at 2.49 Å, 4 Ru at 3.01 Å and 4 Ca at 3.02 Å", "Ge": "2 Ru at 2.49 Å, 2 Rh at 2.49 Å and 5 Ca (4 at 3.13 and 1 at 3.29 Å) [1 more Ca at 3.44 Å]"}, "shortest_distances_of_other_pairs_Å": {"Ge–Ge": 3.97}, "lowest_mixture_of_other_formulas": [{"formula": "Ca3Rh2Ge2", "space_group": "Pbcm", "share_of_atoms": 0.389, "formation_energy_eV_per_atom": -0.805, "structure_is_from": "Alexandria"}, {"formula": "CaRuGe", "space_group": "P4/nmm", "share_of_atoms": 0.333, "formation_energy_eV_per_atom": -0.6, "structure_is_from": "OQMD"}, {"formula": "CaRuRhGe2", "space_group": "I-4m2", "share_of_atoms": 0.278, "formation_energy_eV_per_atom": -0.731, "structure_is_from": "Alexandria"}], "energy_above_that_mixture_meV_per_atom": -13}, "notes_on_the_results": {"notes": ["The relaxed crystal is itself among the listed phases, one from OQMD.", "No lower state came from starting with parallel or opposed spins."]}, "run_times": {"relaxation_and_ground_state": ["The learned potential PET-MAD, first guess at the structure, which DFT may not use (6 atoms): 12 s on 4 vCPUs (Intel Xeon).", "r²SCAN single point, 10 runs: from 7 s (6 atoms, 256 k-points, light settings) to 45 s (12 atoms, 128 k-points, spin-polarised, light settings) on 4 vCPUs (AMD EPYC), summing to 3.3 min.", "r²SCAN relaxation (6 atoms, 294 k-points, 5 steps): 18 s on 4 vCPUs (AMD EPYC).", "r²SCAN single point with band energies (6 atoms, 384 k-points, bands at 186 k-points): 19 s on 4 vCPUs (AMD EPYC).", "Together these used 16 vCPU-minutes."]}}